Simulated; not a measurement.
{"formula": "Ti7NbN8", "space_group": "Fm-3m", "property": "dilute substitutional solute", "of": {"solute": "Rh"}, "method": {"name": "r²SCAN supercell, relaxed in a fixed cell and corrected for its strain", "program": "dft", "known_error": "In pure non-magnetic metals, plain r²SCAN missed 22 measured heats of solution by 0.13 eV on average and up to 0.5, 32 changes of volume by 0.6 Å³ and up to 3.8, with transition metals' the worst, and 18 bindings with a vacancy by 0.07 eV and up to 0.2, and all three heats at saturation were 0.3 to 0.7 eV too high; no compound was checked."}, "notes": ["One atom of Rh took the place of one of Nb or Ti or N in a supercell of 96 atoms that repeats every 10.4 Å, and the atoms were relaxed in the fixed cell. Each of five unlike sites was calculated.", "No site between the atoms was calculated. Each relaxation kept its starting symmetry, so a lower form with less would have been missed. Zero-point motion and the entropy of vibrations are left out.", "An element's sites are numbered in the order in which the structure lists them."], "values": {"replaces": "Nb", "heat_of_solution_from_its_element_eV": 2.45, "chemical_potential_of_the_replaced_atom_for_that_heat_from_its_element_eV": -1.65, "heat_of_solution_at_saturation_eV": 2.67, "change_of_volume_Å3_per_solute_atom": -1.0}, "structure": {"cell": {"a": 8.515}, "sites": [["Ti", "4a", 0, 0, 0], ["Ti", "24d", 0, 0.25, 0.25], ["Nb", "4b", 0.5, 0.5, 0.5], ["N", "8c", 0.25, 0.25, 0.25], ["N", "24e", 0.2461, 0, 0]], "relaxed_in": "r²SCAN", "starting_structure": "an ordered model of a disordered alloy, made by putting other elements into a structure from the Materials Project or the Crystallography Open Database and relaxing it with the learned potential PET-OMat"}, "ground_state": {"method": "r²SCAN", "program": "dft", "energy_above_hull_meV_per_atom": 27, "magnetic_order": "none"}, "notes_on_the_results": {"notes": ["Its heat of solution on Nb is 2.45 eV, counted from fcc Rh (space group Fm-3m). That is for the growth of the host that favours the solute most, with a chemical potential, counted from the element at 0 K, of −1.65 eV for Nb, in equilibrium with N₂ gas at 1000 K and 1 bar and solid TiN from the Materials Project. It would be 2.71 eV on Ti2, 3.15 eV on Ti1, 4.15 eV on N1 and 4.40 eV on N2, in the growth that favours each. So those differences aren't site preferences. In a growth in which the host is poorest in Nb, the Rh prefers the site of Nb to that of Ti2 by 0.26 eV. In a growth in which the host is poorest in Ti, the Rh prefers the site of Nb to that of Ti2 by 0.26 eV. In a growth in which the host is poorest in N, the Rh prefers the site of Nb to that of Ti2 by 0.26 eV. At saturation the heat on Nb is 2.67 eV, with chemical potentials, counted from the elements at 0 K, of −0.23 eV for Rh and −1.65 eV for Nb, in equilibrium with N₂ gas at 1000 K and 1 bar, solid TiN from the Materials Project and solid NbRh₃ from the Materials Project. The higher that is, the less dissolves. The host lies 27 meV per atom above its competing phases, which set the chemical potentials. Its own atoms' are on average that much higher, and one element's may be several times that, which would shift the heats.", "Relaxing moves the nearest atoms: 6 N by 0.02 Å inwards on average. By the cell's stress and the host's bulk modulus, each atom of Rh would shrink the crystal by 1.0 Å³, or 10% of a mean atom's volume. The Rh has next to no moment."]}, "run_times": {"this_property": ["Choice of a supercell: 2 s on 16 vCPUs (AMD EPYC).", "r²SCAN single point, 3 runs (16 atoms, 1,080 k-points): 63 to 65 s each on 4 vCPUs (AMD EPYC), summing to 3.2 min.", "r²SCAN single point, 10 runs (96 atoms): from 66 s (3×3×3 k-mesh, spin-polarised) to 8.1 min (180 k-points, spin-polarised) on 16 vCPUs (AMD EPYC), summing to 36 min.", "r²SCAN relaxation in a fixed cell, 12 runs (96 atoms, 3×3×3 k-mesh): from 53 s (5 steps) to 3.4 min (spin-polarised, 8 steps) on 16 vCPUs (AMD EPYC), summing to 21 min.", "Together these used 16 vCPU-hours.", "Its runs, timed or not, include those on the perfect crystal, but not any shared ones behind its elements' energies and its competing phases."]}}